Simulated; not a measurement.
{"formula": "ZnBeS2", "space_group": "Cm", "property": "dielectric response", "method": {"name": "r²SCAN perturbation theory, at 0 K", "program": "dft", "known_error": "In our tests against measurements, in r²SCAN, electronic permittivities of main-group and closed-shell compounds were typically 4% too high (65 crystals), and static ones under 20 were 4% off (85, mostly measured at room temperature)."}, "notes": ["The indices and the reflectance, at normal incidence, hold well below the gap and above the vibrations, and the polarisability is by Clausius and Mossotti's relation. A single permittivity is a mean over directions, and the single index and the reflectance follow from the mean electronic permittivity. The principal indices are listed lowest first, and the birefringence is their spread.", "Tensors have x along a and y in the plane of a and b, and a Born tensor is that of the atom at its site's listed position, with a row for each direction of the field. An element's sites are numbered in the structure's order.", "The listed frequencies are harmonic, at Γ and transverse, with each degenerate set given once. Stability away from Γ wasn't calculated.", "The static permittivity is for a cell that keeps its shape, so it leaves out any part from a piezoelectric strain.", "The remaining notes are on the crystal's structure and ground state.", "The gap in r²SCAN is typically 20 to 30% too narrow, by our tests."], "caution": "Some of these results are doubtful; see the notes after them.", "structure": {"cell": {"a": 11.983, "b": 3.611, "c": 6.317, "beta": 99.55}, "sites": [["Zn", "2a", 0, 0, 0], ["Zn", "2a", 0.2434, 0, 0.7345], ["Be", "2a", 0.4926, 0, 0.4851], ["Be", "2a", 0.7488, 0, 0.2483], ["S", "2a", 0.1962, 0, 0.0763], ["S", "2a", 0.4392, 0, 0.7849], ["S", "2a", 0.6717, 0, 0.5272], ["S", "2a", 0.9284, 0, 0.3209]], "relaxed_in": "r²SCAN", "starting_structure": "a calculated one from the Alexandria database"}, "values": {"static_permittivity": 8.01, "electronic_permittivity": 5.22, "ionic_permittivity": 2.79, "refractive_index": 2.28, "principal_refractive_indices": [2.274, 2.277, 2.302], "birefringence": 0.028, "reflectance_below_the_gap": 0.153, "electronic_polarisability_Å3_per_formula_unit": 9.4, "static_permittivity_tensor": [[7.93, 0, -0.05], [0, 8.14, 0], [-0.05, 0, 7.95]], "electronic_permittivity_tensor": [[5.18, 0, 0], [0, 5.17, 0], [0, 0, 5.3]], "born_charges_e": [{"site": "Zn1", "mean": 1.91, "tensor": [[1.9, 0, 0.09], [0, 1.86, 0], [-0.04, 0, 1.98]]}, {"site": "Zn2", "mean": 1.92, "tensor": [[1.92, 0, -0.05], [0, 1.85, 0], [0.12, 0, 1.99]]}, {"site": "Be1", "mean": 1.77, "tensor": [[1.79, 0, -0.12], [0, 1.78, 0], [0.01, 0, 1.74]]}, {"site": "Be2", "mean": 1.77, "tensor": [[1.77, 0, 0.05], [0, 1.86, 0], [-0.12, 0, 1.68]]}, {"site": "S1", "mean": -1.83, "tensor": [[-1.69, 0, -0.04], [0, -1.97, 0], [-0.07, 0, -1.82]]}, {"site": "S2", "mean": -1.86, "tensor": [[-1.8, 0, 0.07], [0, -1.74, 0], [0.1, 0, -2.03]]}, {"site": "S3", "mean": -1.86, "tensor": [[-2.0, 0, 0.07], [0, -1.72, 0], [0.07, 0, -1.85]]}, {"site": "S4", "mean": -1.83, "tensor": [[-1.88, 0, -0.07], [0, -1.91, 0], [-0.06, 0, -1.69]]}], "infrared_active_frequencies_cm-1": [84, 99, 140, 144, 179, 181, 243, 276, 309, 309, 312, 319, 343, 345, 360, 455, 476, 512, 539, 551, 562], "permittivity_that_each_adds": [0.0, 0.0, 0.18, 0.03, 0.24, 0.0, 0.35, 0.04, 0.24, 0.04, 0.0, 0.17, 0.05, 0.08, 0.01, 0.11, 0.47, 0.27, 0.24, 0.17, 0.12], "other_optical_frequencies_cm-1": [], "highest_polar_longitudinal_frequency_cm-1": 607}, "ground_state": {"method": "r²SCAN", "program": "dft", "energy_above_hull_meV_per_atom": 23, "magnetic_order": "none"}, "notes_on_the_results": {"notes": ["The k-mesh may be coarse for the vibrations. It wasn't refined further, since a small error in their forces would change the static permittivity by under 4%.", "Of the 2.79 that the ions add to the mean permittivity, 0.47 comes from the vibration at 476 cm⁻¹ (kinetic energy 80% Be and 20% S), 0.35 from that at 243 cm⁻¹ (48% S and 47% Zn) and 0.27 from that at 512 cm⁻¹ (81% Be and 19% S). The lowest vibration that adds 0.1 or more is at 140 cm⁻¹ (54% S, 32% Zn and 14% Be), and adds 0.18. The polar vibrations' mean frequency, weighted by what each adds and taken over inverse squares, is 280 cm⁻¹.", "The lowest optical vibration's kinetic energy is 76% Zn and 23% S, and the highest one's 93% Be."]}, "run_times": {"this_property": ["r²SCAN DFPT Γ-point phonons, permittivity and Born charges with their ground state (8 atoms, 80 k-points, further k-points of its own for the field's response): 23 s on 16 vCPUs (AMD EPYC)."]}}